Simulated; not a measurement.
{"formula": "C16H20N2O2", "space_group": "P1", "property": "electric field gradients and quadrupole couplings", "method": {"name": "r²SCAN+rVV10", "program": "dft", "known_error": "In our tests on 74 crystals, 83 quadrupole couplings of various elements lay typically 10% from the measured ones, and within 25% four times in five, though small ones can be far off."}, "notes": ["The gradients are for atoms at rest. Vzz is the tensor's principal value of largest size. A coupling is the size of eQVzz/h, for the isotope's tabulated quadrupole moment Q (Stone, IAEA, INDC(NDS)-0833, 2021). A site's number counts its element's sites in the structure's order.", "Our tests had no ²H, and no ¹⁴N in a molecule. Where water or a CH₃, NH₃ or NH₄ group turns, a measured coupling is an average, and can be far smaller.", "The remaining notes are on the crystal's structure and ground state.", "In a crystal of molecules, the gap in r²SCAN+rVV10 was typically 35 to 45% narrower than by G₀W₀ in our tests."], "caution": "Some of these results are doubtful; see the notes after them.", "structure": {"cell": {"a": 7.316, "b": 7.354, "c": 13.308, "alpha": 89.7, "beta": 100.35, "gamma": 109.8}, "sites": [["C", "1a", 0, 0, 0], ["C", "1a", 0.0046, 0.449, 0.68], ["C", "1a", 0.0219, 0.2309, 0.541], ["C", "1a", 0.0276, 0.6121, 0.6065], ["C", "1a", 0.0311, 0.0288, 0.8901], ["C", "1a", 0.0598, 0.8339, 0.2683], ["C", "1a", 0.1022, 0.3077, 0.6519], ["C", "1a", 0.159, 0.9159, 0.8636], ["C", "1a", 0.1839, 0.427, 0.413], ["C", "1a", 0.2097, 0.5976, 0.3463], ["C", "1a", 0.253, 0.2177, 0.1323], ["C", "1a", 0.3181, 0.9501, 0.0498], ["C", "1a", 0.3548, 0.9718, 0.9396], ["C", "1a", 0.4228, 0.7431, 0.3768], ["C", "1a", 0.4324, 0.9972, 0.5055], ["C", "1a", 0.4562, 0.276, 0.1994], ["C", "1a", 0.4703, 0.8293, 0.4842], ["C", "1a", 0.4742, 0.0763, 0.6053], ["C", "1a", 0.4832, 0.5137, 0.9823], ["C", "1a", 0.5071, 0.51, 0.8813], ["C", "1a", 0.5101, 0.9941, 0.1262], ["C", "1a", 0.5514, 0.742, 0.5655], ["C", "1a", 0.5562, 0.9893, 0.6856], ["C", "1a", 0.5869, 0.4744, 0.1693], ["C", "1a", 0.5949, 0.8218, 0.665], ["C", "1a", 0.6159, 0.4726, 0.0606], ["C", "1a", 0.6635, 0.4631, 0.8566], ["C", "1a", 0.7338, 0.1677, 0.2771], ["C", "1a", 0.7726, 0.4263, 0.0352], ["C", "1a", 0.7959, 0.4209, 0.9338], ["C", "1a", 0.9529, 0.5278, 0.4955], ["C", "1a", 0.9618, 0.6846, 0.4203], ["H", "1a", 0.0662, 0.5098, 0.7586], ["H", "1a", 0.0762, 0.1864, 0.7016], ["H", "1a", 0.1044, 0.1835, 0.8816], ["H", "1a", 0.0938, 0.1364, 0.5162], ["H", "1a", 0.0778, 0.7607, 0.8661], ["H", "1a", 0.1121, 0.7939, 0.2031], ["H", "1a", 0.1537, 0.9802, 0.2988], ["H", "1a", 0.1832, 0.7036, 0.6151], ["H", "1a", 0.1872, 0.9405, 0.7858], ["H", "1a", 0.1939, 0.5365, 0.2689], ["H", "1a", 0.2626, 0.3815, 0.6619], ["H", "1a", 0.2357, 0.796, 0.0574], ["H", "1a", 0.362, 0.5508, 1.0018], ["H", "1a", 0.3709, 0.0697, 0.4444], ["H", "1a", 0.4043, 0.545, 0.8216], ["H", "1a", 0.441, 0.8814, 0.9267], ["H", "1a", 0.4441, 0.1224, 0.932], ["H", "1a", 0.4317, 0.2966, 0.2768], ["H", "1a", 0.4405, 0.857, 0.3226], ["H", "1a", 0.4434, 0.2072, 0.6195], ["H", "1a", 0.5244, 0.668, 0.367], ["H", "1a", 0.5176, 0.5803, 0.1815], ["H", "1a", 0.5828, 0.6123, 0.5494], ["H", "1a", 0.5903, 0.0519, 0.7633], ["H", "1a", 0.6602, 0.7536, 0.727], ["H", "1a", 0.682, 0.4595, 0.7776], ["H", "1a", 0.7291, 0.5162, 0.2219], ["H", "1a", 0.7252, 0.2526, 0.3417], ["H", "1a", 0.747, 0.0312, 0.3031], ["H", "1a", 0.794, 0.4433, 0.4872], ["H", "1a", 0.8655, 0.2456, 0.2458], ["H", "1a", 0.8788, 0.3944, 0.0941], ["H", "1a", 0.847, 0.3684, 0.6765], ["H", "1a", 0.8629, 0.149, 0.5299], ["H", "1a", 0.9184, 0.3839, 0.9157], ["H", "1a", 0.8876, 0.9832, 0.8384], ["H", "1a", 0.9165, 0.0844, 0.0234], ["H", "1a", 0.9205, 0.8472, 0.01], ["H", "1a", 0.9098, 0.8345, 0.2433], ["H", "1a", 0.9443, 0.7043, 0.6211], ["O", "1a", 0.1513, 0.3197, 0.1382], ["O", "1a", 0.2856, 0.3249, 0.4074], ["O", "1a", 0.6152, 0.8963, 0.1206], ["O", "1a", 0.8678, 0.7929, 0.4272], ["N", "1a", 0.0509, 0.3933, 0.4746], ["N", "1a", 0.0626, 0.6909, 0.3442], ["N", "1a", 0.1924, 0.0582, 0.069], ["N", "1a", 0.5529, 0.1322, 0.2013]], "relaxed_in": "r²SCAN+rVV10", "starting_structure": "a measured one from the Crystallography Open Database"}, "values": {"sites": {"C1": {"Vzz_1e21_V_per_m2": 3.32, "asymmetry": 0.39}, "C2": {"Vzz_1e21_V_per_m2": -0.42, "asymmetry": 0.54}, "C3": {"Vzz_1e21_V_per_m2": 3.33, "asymmetry": 0.4}, "C4": {"Vzz_1e21_V_per_m2": 1.04, "asymmetry": 0.77}, "C5": {"Vzz_1e21_V_per_m2": -0.44, "asymmetry": 0.52}, "C6": {"Vzz_1e21_V_per_m2": 3.26, "asymmetry": 0.21}, "C7": {"Vzz_1e21_V_per_m2": -0.45, "asymmetry": 0.38}, "C8": {"Vzz_1e21_V_per_m2": -0.49, "asymmetry": 0.46}, "C9": {"Vzz_1e21_V_per_m2": 3.24, "asymmetry": 0.5}, "C10": {"Vzz_1e21_V_per_m2": 2.82, "asymmetry": 0.45}, "C11": {"Vzz_1e21_V_per_m2": 3.22, "asymmetry": 0.5}, "C12": {"Vzz_1e21_V_per_m2": 2.67, "asymmetry": 0.07}, "C13": {"Vzz_1e21_V_per_m2": 1.07, "asymmetry": 0.72}, "C14": {"Vzz_1e21_V_per_m2": -1.17, "asymmetry": 0.85}, "C15": {"Vzz_1e21_V_per_m2": 3.15, "asymmetry": 0.03}, "C16": {"Vzz_1e21_V_per_m2": 2.82, "asymmetry": 0.48}, "C17": {"Vzz_1e21_V_per_m2": 2.92, "asymmetry": 0.3}, "C18": {"Vzz_1e21_V_per_m2": 2.94, "asymmetry": 0.2}, "C19": {"Vzz_1e21_V_per_m2": 2.94, "asymmetry": 0.15}, "C20": {"Vzz_1e21_V_per_m2": 2.87, "asymmetry": 0.21}, "C21": {"Vzz_1e21_V_per_m2": 3.13, "asymmetry": 0.46}, "C22": {"Vzz_1e21_V_per_m2": 2.91, "asymmetry": 0.16}, "C23": {"Vzz_1e21_V_per_m2": 2.82, "asymmetry": 0.2}, "C24": {"Vzz_1e21_V_per_m2": -1.16, "asymmetry": 0.85}, "C25": {"Vzz_1e21_V_per_m2": 2.86, "asymmetry": 0.18}, "C26": {"Vzz_1e21_V_per_m2": 2.95, "asymmetry": 0.28}, "C27": {"Vzz_1e21_V_per_m2": 2.72, "asymmetry": 0.24}, "C28": {"Vzz_1e21_V_per_m2": 3.27, "asymmetry": 0.2}, "C29": {"Vzz_1e21_V_per_m2": 3.12, "asymmetry": 0.03}, "C30": {"Vzz_1e21_V_per_m2": 2.91, "asymmetry": 0.2}, "C31": {"Vzz_1e21_V_per_m2": 2.65, "asymmetry": 0.08}, "C32": {"Vzz_1e21_V_per_m2": 3.14, "asymmetry": 0.46}, "H1": {"Vzz_1e21_V_per_m2": 2.77, "asymmetry": 0.01, "isotope": "2H", "quadrupole_coupling_size_MHz": 0.192, "highest_NQR_line_MHz": 0.144}, "H2": {"Vzz_1e21_V_per_m2": 2.78, "asymmetry": 0.02, "isotope": "2H", "quadrupole_coupling_size_MHz": 0.192, "highest_NQR_line_MHz": 0.145}, "H3": {"Vzz_1e21_V_per_m2": 2.71, "asymmetry": 0.02, "isotope": "2H", "quadrupole_coupling_size_MHz": 0.187, "highest_NQR_line_MHz": 0.141}, "H4": {"Vzz_1e21_V_per_m2": 2.73, "asymmetry": 0.06, "isotope": "2H", "quadrupole_coupling_size_MHz": 0.189, "highest_NQR_line_MHz": 0.145}, "H5": {"Vzz_1e21_V_per_m2": 2.7, "asymmetry": 0.01, "isotope": "2H", "quadrupole_coupling_size_MHz": 0.187, "highest_NQR_line_MHz": 0.141}, "H6": {"Vzz_1e21_V_per_m2": 2.82, "asymmetry": 0.08, "isotope": "2H", "quadrupole_coupling_size_MHz": 0.195, "highest_NQR_line_MHz": 0.15}, "H7": {"Vzz_1e21_V_per_m2": 2.69, "asymmetry": 0.08, "isotope": "2H", "quadrupole_coupling_size_MHz": 0.186, "highest_NQR_line_MHz": 0.143}, "H8": {"Vzz_1e21_V_per_m2": 2.69, "asymmetry": 0.03, "isotope": "2H", "quadrupole_coupling_size_MHz": 0.186, "highest_NQR_line_MHz": 0.141}, "H9": {"Vzz_1e21_V_per_m2": 2.74, "asymmetry": 0.02, "isotope": "2H", "quadrupole_coupling_size_MHz": 0.189, "highest_NQR_line_MHz": 0.143}, "H10": {"Vzz_1e21_V_per_m2": 2.44, "asymmetry": 0.06, "isotope": "2H", "quadrupole_coupling_size_MHz": 0.169, "highest_NQR_line_MHz": 0.129}, "H11": {"Vzz_1e21_V_per_m2": 2.73, "asymmetry": 0.03, "isotope": "2H", "quadrupole_coupling_size_MHz": 0.189, "highest_NQR_line_MHz": 0.143}, "H12": {"Vzz_1e21_V_per_m2": 2.53, "asymmetry": 0.05, "isotope": "2H", "quadrupole_coupling_size_MHz": 0.175, "highest_NQR_line_MHz": 0.133}, "H13": {"Vzz_1e21_V_per_m2": 2.88, "asymmetry": 0.07, "isotope": "2H", "quadrupole_coupling_size_MHz": 0.199, "highest_NQR_line_MHz": 0.153}, "H14": {"Vzz_1e21_V_per_m2": 2.79, "asymmetry": 0.05, "isotope": "2H", "quadrupole_coupling_size_MHz": 0.193, "highest_NQR_line_MHz": 0.147}, "H15": {"Vzz_1e21_V_per_m2": 2.89, "asymmetry": 0.06, "isotope": "2H", "quadrupole_coupling_size_MHz": 0.2, "highest_NQR_line_MHz": 0.153}, "H16": {"Vzz_1e21_V_per_m2": 2.74, "asymmetry": 0.01, "isotope": "2H", "quadrupole_coupling_size_MHz": 0.189, "highest_NQR_line_MHz": 0.143}, "H17": {"Vzz_1e21_V_per_m2": 2.7, "asymmetry": 0.03, "isotope": "2H", "quadrupole_coupling_size_MHz": 0.187, "highest_NQR_line_MHz": 0.141}, "H18": {"Vzz_1e21_V_per_m2": 2.43, "asymmetry": 0.05, "isotope": "2H", "quadrupole_coupling_size_MHz": 0.168, "highest_NQR_line_MHz": 0.128}, "H19": {"Vzz_1e21_V_per_m2": 2.75, "asymmetry": 0.03, "isotope": "2H", "quadrupole_coupling_size_MHz": 0.19, "highest_NQR_line_MHz": 0.144}, "H20": {"Vzz_1e21_V_per_m2": 2.9, "asymmetry": 0.05, "isotope": "2H", "quadrupole_coupling_size_MHz": 0.201, "highest_NQR_line_MHz": 0.153}, "H21": {"Vzz_1e21_V_per_m2": 2.75, "asymmetry": 0.03, "isotope": "2H", "quadrupole_coupling_size_MHz": 0.19, "highest_NQR_line_MHz": 0.144}, "H22": {"Vzz_1e21_V_per_m2": 2.75, "asymmetry": 0.03, "isotope": "2H", "quadrupole_coupling_size_MHz": 0.19, "highest_NQR_line_MHz": 0.144}, "H23": {"Vzz_1e21_V_per_m2": 2.88, "asymmetry": 0.07, "isotope": "2H", "quadrupole_coupling_size_MHz": 0.199, "highest_NQR_line_MHz": 0.153}, "H24": {"Vzz_1e21_V_per_m2": 2.86, "asymmetry": 0.06, "isotope": "2H", "quadrupole_coupling_size_MHz": 0.198, "highest_NQR_line_MHz": 0.152}, "H25": {"Vzz_1e21_V_per_m2": 2.89, "asymmetry": 0.06, "isotope": "2H", "quadrupole_coupling_size_MHz": 0.2, "highest_NQR_line_MHz": 0.153}, "H26": {"Vzz_1e21_V_per_m2": 2.91, "asymmetry": 0.06, "isotope": "2H", "quadrupole_coupling_size_MHz": 0.201, "highest_NQR_line_MHz": 0.154}, "H27": {"Vzz_1e21_V_per_m2": 2.74, "asymmetry": 0.03, "isotope": "2H", "quadrupole_coupling_size_MHz": 0.19, "highest_NQR_line_MHz": 0.144}, "H28": {"Vzz_1e21_V_per_m2": 2.82, "asymmetry": 0.08, "isotope": "2H", "quadrupole_coupling_size_MHz": 0.195, "highest_NQR_line_MHz": 0.15}, "H29": {"Vzz_1e21_V_per_m2": 2.69, "asymmetry": 0.07, "isotope": "2H", "quadrupole_coupling_size_MHz": 0.186, "highest_NQR_line_MHz": 0.143}, "H30": {"Vzz_1e21_V_per_m2": 2.52, "asymmetry": 0.05, "isotope": "2H", "quadrupole_coupling_size_MHz": 0.174, "highest_NQR_line_MHz": 0.133}, "H31": {"Vzz_1e21_V_per_m2": 2.68, "asymmetry": 0.08, "isotope": "2H", "quadrupole_coupling_size_MHz": 0.185, "highest_NQR_line_MHz": 0.142}, "H32": {"Vzz_1e21_V_per_m2": 2.77, "asymmetry": 0.06, "isotope": "2H", "quadrupole_coupling_size_MHz": 0.191, "highest_NQR_line_MHz": 0.146}, "H33": {"Vzz_1e21_V_per_m2": 2.7, "asymmetry": 0.01, "isotope": "2H", "quadrupole_coupling_size_MHz": 0.187, "highest_NQR_line_MHz": 0.141}, "H34": {"Vzz_1e21_V_per_m2": 2.63, "asymmetry": 0.07, "isotope": "2H", "quadrupole_coupling_size_MHz": 0.182, "highest_NQR_line_MHz": 0.14}, "H35": {"Vzz_1e21_V_per_m2": 2.89, "asymmetry": 0.05, "isotope": "2H", "quadrupole_coupling_size_MHz": 0.2, "highest_NQR_line_MHz": 0.153}, "H36": {"Vzz_1e21_V_per_m2": 2.79, "asymmetry": 0.01, "isotope": "2H", "quadrupole_coupling_size_MHz": 0.193, "highest_NQR_line_MHz": 0.146}, "H37": {"Vzz_1e21_V_per_m2": 2.73, "asymmetry": 0.06, "isotope": "2H", "quadrupole_coupling_size_MHz": 0.189, "highest_NQR_line_MHz": 0.144}, "H38": {"Vzz_1e21_V_per_m2": 2.63, "asymmetry": 0.07, "isotope": "2H", "quadrupole_coupling_size_MHz": 0.182, "highest_NQR_line_MHz": 0.14}, "H39": {"Vzz_1e21_V_per_m2": 2.69, "asymmetry": 0.07, "isotope": "2H", "quadrupole_coupling_size_MHz": 0.186, "highest_NQR_line_MHz": 0.143}, "H40": {"Vzz_1e21_V_per_m2": 2.74, "asymmetry": 0.01, "isotope": "2H", "quadrupole_coupling_size_MHz": 0.189, "highest_NQR_line_MHz": 0.143}, "O1": {"Vzz_1e21_V_per_m2": -14.1, "asymmetry": 0.41, "isotope": "17O", "quadrupole_coupling_size_MHz": 8.71, "highest_NQR_line_MHz": 2.54}, "O2": {"Vzz_1e21_V_per_m2": -14.1, "asymmetry": 0.4, "isotope": "17O", "quadrupole_coupling_size_MHz": 8.72, "highest_NQR_line_MHz": 2.54}, "O3": {"Vzz_1e21_V_per_m2": -14.6, "asymmetry": 0.26, "isotope": "17O", "quadrupole_coupling_size_MHz": 9.03, "highest_NQR_line_MHz": 2.67}, "O4": {"Vzz_1e21_V_per_m2": -14.6, "asymmetry": 0.25, "isotope": "17O", "quadrupole_coupling_size_MHz": 9.02, "highest_NQR_line_MHz": 2.67}, "N1": {"Vzz_1e21_V_per_m2": -8.29, "asymmetry": 0.08, "Vzz_axis": "at 86° to its shortest bond (to C)", "isotope": "14N", "quadrupole_coupling_size_MHz": 4.1, "highest_NQR_line_MHz": 3.15}, "N2": {"Vzz_1e21_V_per_m2": -8.58, "asymmetry": 0.11, "Vzz_axis": "at 85° to its shortest bond (to C)", "isotope": "14N", "quadrupole_coupling_size_MHz": 4.24, "highest_NQR_line_MHz": 3.3}, "N3": {"Vzz_1e21_V_per_m2": -8.29, "asymmetry": 0.08, "Vzz_axis": "at 86° to its shortest bond (to C)", "isotope": "14N", "quadrupole_coupling_size_MHz": 4.1, "highest_NQR_line_MHz": 3.15}, "N4": {"Vzz_1e21_V_per_m2": -8.54, "asymmetry": 0.11, "Vzz_axis": "at 85° to its shortest bond (to C)", "isotope": "14N", "quadrupole_coupling_size_MHz": 4.22, "highest_NQR_line_MHz": 3.28}}}, "ground_state": {"method": "r²SCAN+rVV10", "program": "dft", "energy_above_hull_meV_per_atom": 133, "magnetic_order": "none"}, "notes_on_the_results": {"notes": ["By Löwdin's projections, N2's p orbital along the axis of Vzz holds 1.58 electrons, and the two across it 1.18 each on average; N3's p orbital along the axis of Vzz holds 1.57 electrons, and the two across it 1.18 each on average; N4's p orbital along the axis of Vzz holds 1.58 electrons, and the two across it 1.18 each on average. These counts move charge from anions to cations, so they compare only between sites with like neighbours, and to about 0.03 electron. In our tests such counts followed large changes of a gradient, but not always those of about 10%.", "Where the asymmetry is near 1, Vzz's sign and axis say little."]}, "run_times": {"this_property": ["r²SCAN+rVV10 single point with electric field gradients (80 atoms, 75 k-points): 85 s on 16 vCPUs (Intel Xeon).", "r²SCAN+rVV10 single point (80 atoms, 75 k-points): 1.8 min on 16 vCPUs (Intel Xeon).", "Together these used 51 vCPU-minutes."]}}